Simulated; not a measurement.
{"formula": "BaSnF6", "space_group": "R-3", "property": "band gap", "method": {"name": "HSE06, without phonons or spin–orbit coupling, but for the values that name the coupling", "program": "dft", "known_error": "In our tests on 19 halides to which it gave over 6 eV, HSE06 was 2 eV narrower than the measured gap on average."}, "notes": ["The change that spin–orbit coupling makes to the gap is from HSE06 made self-consistent with it.", "Coordinates of k are in the reciprocal axes of the conventional cell."], "structure": {"cell": {"a": 7.405, "c": 7.383}, "sites": [["Ba", "3a", 0, 0, 0], ["Sn", "3b", 0, 0, 0.5], ["F", "18f", 0.0668, 0.2346, 0.6656]], "relaxed_in": "r²SCAN", "starting_structure": "a calculated one from the Materials Project"}, "values": {"band_gap_eV": 7.85, "gap_type": "direct", "valence_top_at": "Γ", "conduction_bottom_at": "Γ", "least_direct_gap_eV": 7.85, "band_gap_with_spin_orbit_eV": 7.85, "least_direct_gap_with_spin_orbit_eV": 7.85}, "ground_state": {"method": "r²SCAN", "program": "dft", "energy_above_hull_meV_per_atom": 0, "band_gap_eV": 6.38, "band_gap_with_spin_orbit_eV": 6.39, "magnetic_order": "none"}, "notes_on_the_results": {"notes": ["The valence bands are as high at a point near k = (0.33, 0, 0.33), to within 0.01 eV."]}, "run_times": {"this_property": ["HSE06 single point (8 atoms, 54 k-points): 11 s on 16 vCPUs (AMD EPYC).", "HSE06 single point with band energies (8 atoms, 54 k-points, bands at 1 k-point): 13 s on 16 vCPUs (AMD EPYC).", "HSE06+SOC single point with band energies (8 atoms, 54 k-points, bands at 1 k-point): 63 s on 16 vCPUs (AMD EPYC).", "Together these used 23 vCPU-minutes."]}}